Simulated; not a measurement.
{"formula": "HfVGaN", "space_group": "P-3m1", "property": "plasma frequency and Fermi velocity", "method": {"name": "r²SCAN", "program": "The DFT code and BoltzTraP2 26.3.1", "known_error": "In our tests on 28 metals, its plasma frequencies missed the measured ones by 13% in the median and were mostly too high, most of all in the magnets Fe and FeSn, at 1.7 and 2.6 times the measured."}, "notes": ["BoltzTraP2 interpolated the bands from 654 irreducible k-points. The sums over the Fermi surface are at 300 K, without spin–orbit coupling. The plasma frequency is Drude's, unscreened. All electrons are taken to have one mean free path λ, which isn't calculated. Correlations that make electrons heavier are left out.", "These are the figures of the magnetic order that is given, and can change much with that order."], "caution": "The crystal's structure or ground state is in some doubt; see the notes after the results.", "values": {"plasma_frequency_eV": 3.06, "rms_fermi_velocity_1e5_m_per_s": 3.83, "resistivity_times_mean_free_path_1e-16_ohm_m2": 24.3, "lowest_plasma_frequency_eV": 0.28, "highest_plasma_frequency_eV": 3.74, "resistivity_times_mean_free_path_along_best_axis_1e-16_ohm_m2": 16.2, "resistivity_times_mean_free_path_along_worst_axis_1e-16_ohm_m2": null}, "structure": {"cell": {"a": 3.115, "c": 13.092}, "sites": [["Hf", "2d", "1/3", "2/3", 0.0992], ["V", "2d", "1/3", "2/3", 0.4268], ["Ga", "2d", "1/3", "2/3", 0.7291], ["N", "1a", 0, 0, 0], ["N", "1b", 0, 0, 0.5]], "relaxed_in": "r²SCAN", "starting_structure": "a calculated one from the Open Quantum Materials Database"}, "ground_state": {"method": "r²SCAN", "program": "dft", "energy_above_hull_meV_per_atom": 114, "magnetic_order": "antiferromagnetic"}, "notes_on_the_results": {"notes": ["The plasma frequency is 3.74 eV in the ab plane and 0.28 along c, with a root mean square of 3.06. On their own k-mesh, these sums have 0.33 states per eV and atom at the Fermi level.", "The resistivity times λ is 16.2 × 10⁻¹⁶ Ω m² in the ab plane and 2200 along c, with a harmonic mean of 24.3. A product of over 999 isn't given as a value, since it is only rough, and the k-mesh's noise can make it far too low.", "The remaining notes are on the crystal's structure and ground state.", "Only some starts reach its moments, and DFT often gives such a metal moments that the real one lacks, so this one's may not be real."]}, "run_times": {"this_property": ["r²SCAN single point with band energies, 7 runs (16 atoms, 512 k-points, spin-polarised): from 32 s (bands at 48 k-points) to 95 s (bands at 325 k-points) on 16 vCPUs, summing to 6.0 min.", "BoltzTraP2, band interpolation and Boltzmann transport, 4 runs (16 atoms, 22 bands): from 5 s (48 irreducible k-points) to 15 s (654 irreducible k-points) on 4 vCPUs (AMD EPYC), summing to 35 s.", "Together these used 99 vCPU-minutes."]}}